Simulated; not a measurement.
{"formula": "PdGaSn", "space_group": "Pnma", "property": "relaxed structure and formation energy", "method": {"name": "r²SCAN", "program": "dft", "known_error": "On alloys and other crystals with few anions or none in our tests, it missed measured formation enthalpies by 0.05 eV per atom and volumes by 1.5% on average. Its competing phases and elements may have used any of our builds. Put on one zero, their energies agreed within 0.13 meV per atom in nine of ten, but about one magnetic run in fifty ended in another state."}, "notes": ["A learned potential took the relaxation's first steps, and DFT finished it. No distortion of lower symmetry was looked for, except any that an order of spins or orbitals brings, so the crystal may be unstable against one.", "The values with spin–orbit coupling rest on a further run, with no atom moved. All the others leave it out.", "The hull is built from a list of measured and predicted phases of these elements, in the same method. Most of those were relaxed by a learned potential and then loosely by DFT, which in a few left the potential's cell as it was.", "In our tests the cohesive energies of 22 transition metals missed by 0.4 eV per atom on average, and a compound carries its elements' errors in proportion.", "The states at the Fermi level are averaged over about 0.1 eV.", "The formation energy is relative to fcc Pd (ferromagnetic in r²SCAN, unlike the real metal; the moments lower that metal by about 10 meV per Pd atom), α-Ga and grey Sn.", "r²SCAN puts grey tin, the reference for Sn, about 0.1 eV per atom too far below white tin, the metal (against the real difference in Mehl et al., arXiv:2010.07168). So a metal's formation energy can be about 0.1 eV too high for each Sn atom, as our fit to measured intermetallics also finds, with a wide scatter. That changes its energy above the hull only where elemental Sn is a competing phase."], "caution": "Some of these results are doubtful; see the notes after them.", "structure": {"cell": {"a": 7.938, "b": 4.164, "c": 7.197}, "sites": [["Pd", "4c", 0.0934, 0.25, 0.0861], ["Ga", "4c", 0.0115, 0.25, 0.739], ["Sn", "4c", 0.221, 0.25, 0.4372]], "relaxed_in": "r²SCAN", "before_relaxation": {"source": "a calculated one from the Open Quantum Materials Database", "space_group": "Pnma", "cell": {"a": 7.993, "b": 4.2, "c": 7.303}, "sites": [["Pd", "4c", 0.095, 0.25, 0.0861], ["Ga", "4c", 0.0139, 0.25, 0.74], ["Sn", "4c", 0.2204, 0.25, 0.4364]]}}, "values": {"formation_energy_eV_per_atom": -0.33, "energy_above_hull_meV_per_atom": 108, "cohesive_energy_eV_per_atom": 3.73, "band_gap_eV": 0.0, "states_at_fermi_level_per_eV_per_atom": 0.34, "unenhanced_sommerfeld_coefficient_mJ_per_K2_per_mol_of_atoms": 0.81, "density_g_per_cm3": 8.23, "volume_Å3_per_atom": 19.82, "magnetic_order": "none", "formation_energy_with_spin_orbit_eV_per_atom": -0.326, "band_gap_with_spin_orbit_eV": 0.0, "states_at_fermi_level_with_spin_orbit_per_eV_per_atom": 0.34, "dimensions_of_bonding": 3, "is_polar": false, "nearest_neighbours_Å": {"Pd–Ga": 2.57, "Pd–Sn": 2.72}, "neighbours": {"Pd": "3 Ga (2 at 2.57 and 1 at 2.58 Å), 4 Sn (1 at 2.72, 2 at 2.77 and 1 at 2.96 Å) and 2 Pd at 2.84 Å", "Ga": "3 Pd (2 at 2.57 and 1 at 2.58 Å) and 6 Sn at 2.74 to 3.30 Å", "Sn": "4 Pd (1 at 2.72, 2 at 2.77 and 1 at 2.96 Å) and 6 Ga at 2.74 to 3.30 Å"}, "shortest_distances_of_other_pairs_Å": {"Ga–Ga": 3.97}, "lowest_mixture_of_other_formulas": [{"formula": "PdGa", "space_group": "P2_13", "share_of_atoms": 0.667, "formation_energy_eV_per_atom": -0.656, "structure_is_from": "the Materials Project"}, {"formula": "Sn", "share_of_atoms": 0.333}], "energy_above_that_mixture_meV_per_atom": 108}, "notes_on_the_results": {"notes": ["Another structure of this formula, one from OQMD in space group F-43m, lies 60 meV per atom below the crystal. That structure has a formation energy of −0.390 eV per atom and 19.9 Å³ per atom, and is listed with 3 atoms in its primitive cell. On its own mesh of k-points, that structure's gap is zero in r²SCAN.", "No lower state came from starting with parallel spins."]}, "run_times": {"relaxation_and_ground_state": ["The learned potential PET-MAD, first guess at the structure, which DFT may not use (12 atoms): 6 s on 4 vCPUs (AMD EPYC).", "r²SCAN single point, 5 runs (12 atoms): from 15 s (144 k-points, light settings) to 60 s (360 k-points) on 4 vCPUs (Intel Xeon), summing to 3.0 min.", "r²SCAN relaxation, 2 runs (12 atoms): 7 s (168 k-points, 7 steps) and 28 s (360 k-points, 5 steps) on 16 vCPUs.", "r²SCAN single point with band energies (12 atoms, 192 k-points, bands at 184 k-points): 20 s on 16 vCPUs (Intel Xeon).", "r²SCAN single point with density of states (12 atoms, 108 k-points, 864-point k-mesh for the density of states): 36 s on 16 vCPUs (Intel Xeon).", "r²SCAN+SOC single point with density of states (12 atoms, 108 k-points, 864-point k-mesh for the density of states): 72 s on 16 vCPUs (Intel Xeon).", "Together these used 56 vCPU-minutes."]}}